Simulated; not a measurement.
{"formula": "CrP2S7", "space_group": "C2", "property": "relaxed structure and formation energy", "method": {"name": "r²SCAN+rVV10", "program": "dft", "known_error": "On layered crystals in our tests, it missed measured formation enthalpies by 0.08 eV per atom and volumes by 1.9% on average. Its competing phases and elements may have used any of our builds. Put on one zero, their energies agreed within 0.13 meV per atom in nine of ten, but about one magnetic run in fifty ended in another state."}, "notes": ["The hull is built from a list of measured and predicted phases of these elements, in the same method. Most of those were relaxed by a learned potential and then loosely by DFT, which in a few left the potential's cell as it was.", "In our tests the cohesive energies of 22 transition metals missed by 0.4 eV per atom on average, and a compound carries its elements' errors in proportion.", "The states at the Fermi level are averaged over about 0.1 eV.", "A label such as S1 counts that element's sites, in the structure's order.", "Our list of phases has no other structure of this formula, so none was compared.", "Without a U, r²SCAN+rVV10 can turn an insulating sulfide or selenide with moments into a metal, as r²SCAN did GaV₄S₈ in our tests, though most such metals had no gap in HSE06 either.", "r²SCAN+rVV10 can give a metal moments that are too large, or that the real one lacks, and can choose the wrong order."], "structure": {"cell": {"a": 8.523, "b": 9.275, "c": 6.214, "beta": 97.82}, "sites": [["Cr", "2a", 0, 0, 0], ["P", "4c", 0.1953, 0.6408, 0.0801], ["S", "2a", 0, 0.5004, 0], ["S", "4c", 0.1419, 0.8216, 0.2335], ["S", "4c", 0.1575, 0.0146, 0.7165], ["S", "4c", 0.1867, 0.1679, 0.1796]], "relaxed_in": "r²SCAN+rVV10", "before_relaxation": {"source": "a calculated one from the Materials Project", "space_group": "C2", "cell": {"a": 8.576, "b": 9.483, "c": 6.535, "beta": 97.23}, "sites": [["Cr", "2a", 0, 0, 0], ["P", "4c", 0.1957, 0.6439, 0.0766], ["S", "2a", 0, 0.5087, 0], ["S", "4c", 0.1422, 0.8239, 0.2189], ["S", "4c", 0.1573, 0.0202, 0.7285], ["S", "4c", 0.1816, 0.1635, 0.1701]]}}, "values": {"formation_energy_eV_per_atom": -0.371, "energy_above_hull_meV_per_atom": 80, "cohesive_energy_eV_per_atom": 3.61, "band_gap_eV": 0.0, "states_at_fermi_level_per_eV_per_atom": 0.43, "unenhanced_sommerfeld_coefficient_mJ_per_K2_per_mol_of_atoms": 1.02, "density_g_per_cm3": 2.31, "volume_Å3_per_atom": 24.33, "magnetic_order": "ferromagnetic", "kind_of_order_is_decided_in_this_method": true, "net_moment_μB_per_formula_unit": 2.0, "dimensions_of_bonding": 2, "is_polar": true, "nearest_neighbours_Å": {"P–S": 2.01, "Cr–S": 2.36}, "neighbours": {"Cr": "6 S (2 at 2.36, 2 at 2.39 and 2 at 2.41 Å) [CrS₆ octahedron, angles 83 to 101°]", "P": "4 S (1 at 2.01, 2 at 2.03 and 1 at 2.12 Å)", "S1": "2 P at 2.12 Å (104° apart)", "S2": "1 P at 2.01 Å and 1 Cr at 2.41 Å (P–S–Cr 114°)", "S3": "1 P at 2.03 Å and 1 Cr at 2.36 Å (P–S–Cr 86°)", "S4": "1 P at 2.03 Å and 1 Cr at 2.39 Å (P–S–Cr 85°)"}, "lowest_mixture_of_other_formulas": [{"formula": "CrPS4", "space_group": "C2/m", "share_of_atoms": 0.6, "formation_energy_eV_per_atom": -0.625}, {"formula": "P2S7", "space_group": "P-1", "share_of_atoms": 0.225, "formation_energy_eV_per_atom": -0.174, "structure_is_from": "the Materials Project"}, {"formula": "P4S10", "space_group": "P-1", "share_of_atoms": 0.175, "formation_energy_eV_per_atom": -0.209, "structure_is_from": "the Materials Project"}], "energy_above_that_mixture_meV_per_atom": 80}, "notes_on_the_results": {"notes": ["DFT reaches this structure both by itself and after a learned potential has taken the relaxation's first steps. No distortion of lower symmetry was looked for, except any that an order of spins or orbitals brings, so the crystal may be unstable against one.", "Through its 6 S, Cr shares edges with 2 P, and corners with 2 P. Through its 4 S, P shares an edge with 1 Cr, and corners with 1 Cr and 1 P (P–S–P 104°).", "The strongest bonds, judged by their lengths, form layers, and the shortest contact between those is S–S at 3.48 Å.", "The formation energy is relative to antiferromagnetic bcc Cr, black P (measured enthalpies usually start from red P or else from white P, which lies higher) and orthorhombic S₈."]}, "run_times": {"relaxation_and_ground_state": ["r²SCAN+rVV10 single point, 3 runs (10 atoms): from 16 s (32 k-points, spin-polarised) to 16 s (144 k-points, light settings) on 4 vCPUs (AMD EPYC), summing to 48 s.", "r²SCAN+rVV10 single point, 10 runs (spin-polarised, light settings): from 10 s (10 atoms, 144 k-points) to 43 s (40 atoms, 40 k-points) on 16 vCPUs (AMD EPYC), summing to 2.9 min.", "r²SCAN+rVV10 relaxation, 10 runs (spin-polarised): from 19 s (10 atoms, 60 k-points, 7 steps) to 4.8 min (40 atoms, 48 k-points, 12 steps) on 16 vCPUs (AMD EPYC), summing to 16 min.", "r²SCAN+rVV10 single point with band energies, 3 runs (10 atoms, 8×8×8 k-mesh, spin-polarised): from 34 s (bands at 41 k-points) to 42 s (bands at 303 k-points) on 16 vCPUs (AMD EPYC), summing to 1.9 min.", "Together these used 5.7 vCPU-hours."]}}